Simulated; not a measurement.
{"material": "PtCoO₂ on Ge(110)", "family": "metallic compounds on silicon and germanium", "design": {"semiconductor": "Ge", "face": "(110)", "contact": "PtCoO2"}, "name": "PtCoO₂ on Ge(110)", "semiconductor": "Ge", "semiconductor_face": "(110)", "contact": "PtCoO2", "contact_structure": "delafossite", "contact_space_group": "R-3m", "spin": "none, so any magnetic order is left out", "terminating_element": null, "segregated_element": null, "method": "Periodic cells of alternating semiconductor and contact, each with two interfaces and its own orientation of the contact, which takes the strain. The learned potential PET-MAD chose each cell's endings and arrangement. Our DFT code then relaxed all but the semiconductor's middle in r²SCAN (PAW, 480 eV). A barrier joins r²SCAN's Fermi level to the bulk's HSE06 band edges through the electrostatic potential in that middle, with spin–orbit coupling in the valence edge. It and the interface energy are means of the cell's two interfaces. The interface energy is against the bulk semiconductor and the strained contact, whose strain energy is the learned potential's, at the chemical potentials given, which are in the middle of any range that is left free, and against the pure element for any added atoms. That with no reservoir has each cell at the potentials that favour it least, of those that the two crystals allow. A relaxation has settled once its forces are under 0.12 eV/Å and the next step promises under 0.03 eV, or once they are under 0.35 eV/Å and two steps have gained under 0.03 eV.", "check_against_measurements": {"summary": "This method failed its comparison with measurements on such contacts. Against published barriers of 12 compound contacts on Si and Ge, half of them sputtered nitrides and most with one reading, it was 0.30 eV off (root mean square). The difference between two contacts was 0.36 eV off, which is worse than the 0.26 eV of predicting none, and had the right sign in only 7 of 18 pairs that differ by 0.2 eV or more. Three of the nitrides, including the worst miss, had an amorphous layer at the interface, which the calculation lacks, but it fails without them too. SiGe and interface energies are unchecked. So these values are this method's, and aren't known to be a real contact's.", "properties": {}}, "known_limit": "In the comparison with measurements, six of the seven contacts on Ge whose electron barriers were calculated under 0.35 eV measure 0.49 to 0.60 eV. So a low calculated electron barrier on Ge, or a high one for holes, is probably not a real contact's.", "notes": ["every interface is clean and at 0 K; the search lets the outer 3 to 4 Å of each crystal mix, which for a reactive metal can take up most or all of the contact, as that may be only 11 Å thick", "the search is short and can miss the lowest arrangement, and the barriers have no image lowering or band bending", "the k-mesh is shifted to leave out the zone's centre, so states at a band's very edge aren't sampled; a negative barrier means that the Fermi level lies in the band, and its size is rough", "VASP supplied the band edges' small steps from the k-mesh to the true extrema, and the spin–orbit shift"], "caution": "Some of these results are doubtful; see the notes after them.", "electron_barrier_eV": 0.37, "hole_barrier_eV": 0.29, "hse06_band_gap_eV": 0.65, "interface_energy_J_per_m2": -1.33, "interface_energy_with_no_reservoir_J_per_m2": 0.75, "values_are": "means over the cells", "cells_without_a_result": 0, "barrier_standard_error_eV": 0.1, "barrier_standard_error_is": "from the 0.14 eV by which such a contact's cells usually scatter", "chemical_potentials_against_the_elements_eV": {"Ge": 0.0, "Pt": -1.44, "Co": -1.44, "O": -0.72}, "cells": [{"contact_face": "(0001)", "contact_strains_percent": [2.6, 0.6], "area_angstrom2": 113.9, "formula": "Co48Ge137O100Pt32", "electron_barrier_eV": 0.36, "hole_barrier_eV": 0.29, "interface_energy_J_per_m2": -1.3, "k_mesh": [6, 2, 1], "largest_force_eV_per_angstrom": 0.108, "relaxation_settled": true, "thickest_mixed_layer_angstrom": 1.7, "contact_atoms": 180, "contact_atoms_over_3.6_angstrom_from_the_semiconductors": 111, "structure_from_the_learned_potential": {"lattice_angstrom": [[0.0, 5.676, 0.0], [-20.067, 0.0, 0.0], [6.276, 1.128, 43.143]], "species": ["O", "O", "O", "O", "O", "O", "O", "O", "O", "O", "O", "O", "O", "O", "O", "O", "Co", "Co", "Co", "Co", "Co", "Co", "Co", "Co", "Co", "Co", "Co", "Co", "Co", "Co", "Co", "Co", "O", "O", "O", "O", "O", "O", "O", "O", "O", "O", "O", "O", "O", "O", "O", "O", "Ge", "Ge", "Ge", "Ge", "Ge", "Ge", "Ge", "Ge", "Ge", "O", "O", "Ge", "Ge", "Ge", "Ge", "Ge", "Ge", "Ge", "Ge", "Ge", "Ge", "Ge", "Ge", "Ge", "Ge", "Ge", "Ge", "Ge", "Ge", "Ge", "Ge", "Ge", "Ge", "Ge", "Ge", "Ge", "Ge", "Ge", "Ge", "Ge", "Ge", "Ge", "Ge", "Ge", "Ge", "Ge", "Ge", "Ge", "Ge", "Ge", "Ge", "Ge", "Ge", "Ge", "Ge", "Ge", "Ge", "Ge", "Ge", "Ge", "Ge", "Ge", "Ge", "Ge", "Ge", "Ge", "Ge", "Ge", "Ge", "Ge", "Ge", "Ge", "Ge", "Ge", "Ge", "Ge", "Ge", "Ge", "Ge", "Ge", "Ge", "Ge", "Ge", "Ge", "Ge", "Ge", "Ge", "Ge", "Ge", "Ge", "Ge", "Ge", "Ge", "Ge", "Ge", "Ge", "Ge", "Ge", "Ge", "Ge", "Ge", "Ge", "Ge", "Ge", "Ge", "Ge", "Ge", "Ge", "Ge", "Ge", "Ge", "Ge", "Ge", "Ge", "Ge", "Ge", "Ge", "Ge", "Ge", "Ge", "Ge", "Ge", "Ge", "Ge", "Ge", "Ge", "Ge", "Ge", "Ge", "Ge", "O", "O", "Ge", "Ge", "Ge", "Ge", "Ge", "Ge", "Ge", "Ge", "Ge", "O", "O", "O", "O", "O", "O", "O", "O", "O", "O", "O", "O", "O", "O", "O", "O", "Co", "Co", "Co", "Co", "Co", "Co", "Co", "Co", "Co", "Co", "Co", "Co", "Co", "Co", "Co", "Co", "O", "O", "O", "O", "O", "O", "O", "O", "O", "O", "O", "O", "O", "O", "O", "O", "Pt", "Pt", "Pt", "Pt", "Pt", "Pt", "Pt", "Pt", "Pt", "Pt", "Pt", "Pt", "Pt", "Pt", "Pt", "Pt", "O", "O", "O", "O", "O", "O", "O", "O", "O", "O", "O", "O", "O", "O", "O", "O", "Co", "Co", "Co", "Co", "Co", "Co", "Co", "Co", "Co", "Co", "Co", "Co", "Co", "Co", "Co", "Co", "O", "O", "O", "O", "O", "O", "O", "O", "O", "O", "O", "O", "O", "O", "O", "O", "Pt", "Pt", "Pt", "Pt", "Pt", "Pt", "Pt", "Pt", "Pt", "Pt", "Pt", "Pt", "Pt", "Pt", "Pt", "Pt"], "cartesian_positions_angstrom": [[-18.954, 4.084, -15.58], [-1.387, 2.636, -15.552], [-1.387, 5.48, -15.546], [-16.439, 2.677, -15.55], [-18.926, 1.246, -15.556], [-16.445, 5.532, -15.544], [-13.926, 1.269, -15.51], [-3.891, 4.03, -15.479], [-13.945, 4.109, -15.501], [-3.9, 1.191, -15.475], [-8.906, 4.013, -15.426], [-6.388, 5.434, -15.417], [-11.427, 2.639, -15.43], [-8.913, 1.172, -15.405], [-6.386, 2.592, -15.415], [-11.43, 5.463, -15.429], [-17.325, 4.121, -14.654], [-14.804, 2.699, -14.624], [-19.812, 2.638, -14.644], [-2.23, 4.08, -14.605], [-19.766, 5.527, -14.614], [-14.769, 5.538, -14.578], [-2.19, 1.188, -14.572], [-17.297, 1.236, -14.595], [-7.238, 3.993, -14.491], [-9.731, 2.596, -14.487], [-12.293, 1.208, -14.524], [-9.761, 5.429, -14.487], [-4.724, 2.582, -14.508], [-12.312, 4.082, -14.494], [-4.699, 5.469, -14.493], [-7.206, 1.191, -14.45], [-0.536, 1.245, -13.669], [-0.54, 4.123, -13.666], [-3.017, 5.46, -13.617], [-18.174, 2.652, -13.657], [-18.123, 5.499, -13.663], [-15.712, 4.167, -13.628], [-5.534, 1.19, -13.55], [-8.084, 2.622, -13.524], [-2.991, 2.611, -13.586], [-13.176, 5.531, -13.566], [-8.101, 5.379, -13.506], [-10.642, 4.006, -13.498], [-10.623, 1.159, -13.469], [-13.198, 2.59, -13.513], [-5.511, 4.007, -13.454], [-15.515, 1.297, -13.512], [-14.231, 1.794, -12.178], [-16.286, 4.234, -11.855], [-18.353, 2.933, -11.832], [-8.052, 4.739, -11.738], [-0.514, 3.974, -11.818], [-2.792, 2.959, -11.771], [-10.433, 3.752, -11.646], [-10.7, 1.299, -11.58], [-5.171, 3.84, -11.568], [-14.986, 3.154, -11.308], [-8.957, 0.76, -11.179], [-11.987, 5.162, -10.342], [-2.337, 1.263, -10.093], [-0.233, 5.682, -10.098], [-18.22, 1.326, -10.03], [-4.451, 0.016, -10.008], [-6.056, 1.888, -10.06], [-13.918, 0.908, -9.952], [-16.175, 5.686, -9.938], [-8.308, 1.03, -9.43], [-13.953, 2.729, -8.135], [-8.054, 4.448, -8.098], [-2.123, 2.777, -8.091], [-9.824, 2.702, -8.121], [-11.872, 4.154, -8.091], [-18.152, 2.809, -8.053], [-0.111, 4.247, -8.068], [-4.049, 4.325, -8.0], [-16.06, 4.149, -8.032], [-6.034, 3.004, -7.916], [-14.047, 1.419, -6.02], [-10.033, 1.419, -6.02], [-6.02, 1.419, -6.02], [-2.007, 1.419, -6.02], [-18.06, 1.419, -6.02], [-12.04, 0.0, -6.02], [-8.027, 0.0, -6.02], [-4.013, 0.0, -6.02], [0.0, 0.0, -6.02], [-16.053, 0.0, -6.02], [-12.04, 4.257, -4.013], [-8.027, 4.257, -4.013], [-4.013, 4.257, -4.013], [0.0, 4.257, -4.013], [-16.053, 4.257, -4.013], [-10.033, 2.838, -4.013], [-6.02, 2.838, -4.013], [-2.007, 2.838, -4.013], [-18.06, 2.838, -4.013], [-14.047, 2.838, -4.013], [-10.033, 1.419, -2.007], [-6.02, 1.419, -2.007], [-2.007, 1.419, -2.007], [-18.06, 1.419, -2.007], [-14.047, 1.419, -2.007], [-8.027, 0.0, -2.007], [-4.013, 0.0, -2.007], [0.0, 0.0, -2.007], [-16.053, 0.0, -2.007], [-12.04, 0.0, -2.007], [-8.027, 4.257, 0.0], [-4.013, 4.257, 0.0], [0.0, 4.257, 0.0], [-16.053, 4.257, 0.0], [-12.04, 4.257, 0.0], [-6.02, 2.838, 0.0], [-2.007, 2.838, 0.0], [-18.06, 2.838, 0.0], [-14.047, 2.838, 0.0], [-10.033, 2.838, 0.0], [-6.02, 1.419, 2.007], [-2.007, 1.419, 2.007], [-18.06, 1.419, 2.007], [-14.047, 1.419, 2.007], [-10.033, 1.419, 2.007], [-4.013, 0.0, 2.007], [0.0, 0.0, 2.007], [-16.053, 0.0, 2.007], [-12.04, 0.0, 2.007], [-8.027, 0.0, 2.007], [-4.013, 4.257, 4.013], [0.0, 4.257, 4.013], [-16.053, 4.257, 4.013], [-12.04, 4.257, 4.013], [-8.027, 4.257, 4.013], [-2.007, 2.838, 4.013], [-18.06, 2.838, 4.013], [-14.047, 2.838, 4.013], [-10.033, 2.838, 4.013], [-6.02, 2.838, 4.013], [-2.007, 1.419, 6.02], [-18.06, 1.419, 6.02], [-14.047, 1.419, 6.02], [-10.033, 1.419, 6.02], [-6.02, 1.419, 6.02], [0.0, 0.0, 6.02], [-16.053, 0.0, 6.02], [-12.04, 0.0, 6.02], [-8.027, 0.0, 6.02], [-4.013, 0.0, 6.02], [-7.994, 4.21, 7.99], [-10.055, 2.873, 7.983], [-18.072, 2.9, 7.983], [-16.051, 4.285, 8.012], [-14.073, 2.855, 8.018], [-12.087, 4.291, 8.027], [-0.027, 4.27, 8.07], [-3.993, 4.231, 8.077], [-5.981, 2.784, 8.071], [-2.003, 2.748, 8.14], [-10.043, 1.352, 9.891], [-8.0, 5.67, 9.94], [-12.141, 0.125, 9.965], [-18.022, 1.505, 9.969], [-16.076, 0.073, 9.974], [-14.138, 1.582, 10.111], [-19.921, 5.638, 10.126], [-6.0, 1.37, 10.122], [-4.022, 5.499, 10.21], [-1.978, 1.264, 10.198], [-10.101, 2.907, 11.712], [-12.087, 4.267, 11.851], [-8.162, 4.228, 11.893], [-14.219, 3.161, 12.084], [-16.211, 4.565, 12.112], [-17.761, 2.635, 12.14], [-19.569, 4.263, 12.203], [-4.26, 3.912, 12.204], [-6.305, 2.663, 12.227], [-2.286, 2.511, 12.328], [-1.245, 3.955, 12.432], [-11.673, 5.015, 13.424], [-16.864, 0.813, 13.842], [-8.61, 5.545, 13.905], [-9.892, 1.913, 13.898], [-6.373, 0.889, 14.01], [-4.122, 5.487, 14.052], [-14.43, 1.681, 14.01], [-1.813, 0.792, 14.064], [-19.38, 0.192, 14.062], [-12.094, 0.932, 14.074], [-9.356, 2.339, 15.697], [-9.191, 5.163, 15.717], [-19.364, 5.208, 15.824], [-16.841, 0.891, 15.799], [-14.339, 2.298, 15.791], [-6.661, 1.011, 15.854], [-16.861, 3.752, 15.843], [-6.734, 3.801, 15.854], [-4.238, 5.195, 15.89], [-19.367, 2.335, 15.883], [-1.79, 1.005, 15.908], [-1.792, 3.801, 15.926], [-14.334, 5.151, 15.857], [-4.254, 2.37, 15.925], [-11.839, 3.692, 15.866], [-11.851, 0.826, 15.88], [-10.17, 3.737, 16.735], [-7.596, 2.401, 16.768], [-17.697, 2.352, 16.784], [-0.137, 3.757, 16.817], [-15.211, 3.745, 16.762], [-17.673, 5.149, 16.794], [-5.12, 3.774, 16.834], [-10.123, 0.891, 16.767], [-7.574, 5.186, 16.795], [-2.63, 2.411, 16.872], [-15.171, 0.87, 16.804], [-12.693, 5.093, 16.804], [-0.1, 0.966, 16.87], [-12.659, 2.309, 16.808], [-2.587, 5.193, 16.891], [-5.07, 0.985, 16.882], [-8.463, 3.784, 17.692], [-8.477, 0.95, 17.696], [-18.508, 3.757, 17.747], [-16.024, 5.146, 17.727], [-10.976, 2.31, 17.704], [-16.027, 2.315, 17.726], [-10.952, 5.147, 17.708], [-18.518, 0.917, 17.765], [-5.971, 2.385, 17.774], [-0.934, 2.373, 17.805], [-13.519, 3.699, 17.725], [-0.946, 5.2, 17.808], [-5.962, 5.214, 17.783], [-3.45, 3.804, 17.818], [-13.532, 0.871, 17.744], [-3.446, 0.961, 17.833], [-5.961, 5.201, 19.776], [-5.964, 2.367, 19.776], [-3.448, 3.782, 19.814], [-0.954, 5.187, 19.805], [-3.456, 0.945, 19.819], [-0.942, 2.357, 19.805], [-18.512, 3.754, 19.758], [-16.021, 5.157, 19.732], [-18.525, 0.917, 19.765], [-16.023, 2.325, 19.725], [-13.501, 3.728, 19.718], [-10.961, 5.165, 19.704], [-13.518, 0.894, 19.725], [-10.976, 2.33, 19.705], [-8.454, 3.776, 19.709], [-8.471, 0.941, 19.71], [-5.946, 5.193, 21.778], [-5.947, 2.354, 21.773], [-3.45, 3.768, 21.814], [-0.956, 5.18, 21.809], [-3.451, 0.931, 21.819], [-0.955, 2.342, 21.808], [-18.523, 3.755, 21.766], [-16.014, 5.172, 21.729], [-18.524, 0.918, 21.771], [-16.014, 2.334, 21.73], [-13.494, 3.756, 21.71], [-10.974, 5.183, 21.7], [-13.495, 0.919, 21.714], [-10.975, 2.345, 21.698], [-8.454, 3.772, 21.716], [-8.456, 0.934, 21.717], [-6.806, 0.934, 22.705], [-6.805, 3.773, 22.706], [-4.3, 5.186, 22.756], [-1.792, 0.923, 22.766], [-4.299, 2.349, 22.756], [-1.792, 3.76, 22.765], [-19.354, 5.175, 22.737], [-16.85, 0.917, 22.692], [-19.354, 2.336, 22.737], [-16.849, 3.754, 22.692], [-14.338, 5.175, 22.66], [-11.825, 0.926, 22.647], [-14.34, 2.338, 22.662], [-11.824, 3.764, 22.647], [-9.313, 5.19, 22.658], [-9.313, 2.352, 22.658], [-7.663, 2.356, 23.637], [-7.663, 5.195, 23.638], [-5.156, 0.932, 23.698], [-2.637, 2.343, 23.723], [-5.155, 3.769, 23.695], [-2.636, 5.18, 23.719], [-0.12, 0.918, 23.704], [-17.679, 2.336, 23.66], [-0.12, 3.756, 23.707], [-17.679, 5.174, 23.658], [-15.176, 0.92, 23.614], [-12.668, 2.347, 23.598], [-15.176, 3.758, 23.612], [-12.668, 5.183, 23.589], [-10.162, 0.935, 23.6], [-10.162, 3.773, 23.598], [-5.154, 3.766, 25.703], [-5.155, 0.922, 25.699], [-2.641, 2.322, 25.727], [-0.118, 3.735, 25.711], [-2.633, 5.16, 25.714], [-0.12, 0.903, 25.717], [-17.693, 2.326, 25.664], [-15.175, 3.758, 25.606], [-17.682, 5.166, 25.664], [-15.184, 0.926, 25.608], [-12.657, 2.358, 25.588], [-10.158, 3.787, 25.596], [-12.67, 5.197, 25.581], [-10.167, 0.957, 25.598], [-7.655, 2.372, 25.63], [-7.661, 5.214, 25.635]]}, "structure_relaxed_in_r2scan": {"lattice_angstrom": [[0.0, 5.676, 0.0], [-20.067, 0.0, 0.0], [6.28, 1.124, 43.116]], "species": ["O", "O", "O", "O", "O", "O", "O", "O", "O", "O", "O", "O", "O", "O", "O", "O", "Co", "Co", "Co", "Co", "Co", "Co", "Co", "Co", "Co", "Co", "Co", "Co", "Co", "Co", "Co", "Co", "O", "O", "O", "O", "O", "O", "O", "O", "O", "O", "O", "O", "O", "O", "O", "O", "Ge", "Ge", "Ge", "Ge", "Ge", "Ge", "Ge", "Ge", "Ge", "O", "O", "Ge", "Ge", "Ge", "Ge", "Ge", "Ge", "Ge", "Ge", "Ge", "Ge", "Ge", "Ge", "Ge", "Ge", "Ge", "Ge", "Ge", "Ge", "Ge", "Ge", "Ge", "Ge", "Ge", "Ge", "Ge", "Ge", "Ge", "Ge", "Ge", "Ge", "Ge", "Ge", "Ge", "Ge", "Ge", "Ge", "Ge", "Ge", "Ge", "Ge", "Ge", "Ge", "Ge", "Ge", "Ge", "Ge", "Ge", "Ge", "Ge", "Ge", "Ge", "Ge", "Ge", "Ge", "Ge", "Ge", "Ge", "Ge", "Ge", "Ge", "Ge", "Ge", "Ge", "Ge", "Ge", "Ge", "Ge", "Ge", "Ge", "Ge", "Ge", "Ge", "Ge", "Ge", "Ge", "Ge", "Ge", "Ge", "Ge", "Ge", "Ge", "Ge", "Ge", "Ge", "Ge", "Ge", "Ge", "Ge", "Ge", "Ge", "Ge", "Ge", "Ge", "Ge", "Ge", "Ge", "Ge", "Ge", "Ge", "Ge", "Ge", "Ge", "Ge", "Ge", "Ge", "Ge", "Ge", "Ge", "Ge", "Ge", "Ge", "Ge", "Ge", "Ge", "Ge", "Ge", "Ge", "Ge", "Ge", "O", "O", "Ge", "Ge", "Ge", "Ge", "Ge", "Ge", "Ge", "Ge", "Ge", "O", "O", "O", "O", "O", "O", "O", "O", "O", "O", "O", "O", "O", "O", "O", "O", "Co", "Co", "Co", "Co", "Co", "Co", "Co", "Co", "Co", "Co", "Co", "Co", "Co", "Co", "Co", "Co", "O", "O", "O", "O", "O", "O", "O", "O", "O", "O", "O", "O", "O", "O", "O", "O", "Pt", "Pt", "Pt", "Pt", "Pt", "Pt", "Pt", "Pt", "Pt", "Pt", "Pt", "Pt", "Pt", "Pt", "Pt", "Pt", "O", "O", "O", "O", "O", "O", "O", "O", "O", "O", "O", "O", "O", "O", "O", "O", "Co", "Co", "Co", "Co", "Co", "Co", "Co", "Co", "Co", "Co", "Co", "Co", "Co", "Co", "Co", "Co", "O", "O", "O", "O", "O", "O", "O", "O", "O", "O", "O", "O", "O", "O", "O", "O", "Pt", "Pt", "Pt", "Pt", "Pt", "Pt", "Pt", "Pt", "Pt", "Pt", "Pt", "Pt", "Pt", "Pt", "Pt", "Pt"], "cartesian_positions_angstrom": [[-18.955, 4.082, -15.56], [-1.388, 2.642, -15.529], [-1.388, 5.481, -15.532], [-16.446, 2.669, -15.531], [-18.93, 1.245, -15.552], [-16.444, 5.532, -15.532], [-13.925, 1.261, -15.504], [-3.893, 4.034, -15.451], [-13.951, 4.104, -15.498], [-3.901, 1.198, -15.458], [-8.902, 4.015, -15.415], [-6.387, 5.437, -15.388], [-11.431, 2.633, -15.415], [-8.908, 1.174, -15.39], [-6.382, 2.599, -15.4], [-11.427, 5.459, -15.427], [-17.323, 4.123, -14.634], [-14.803, 2.692, -14.609], [-19.811, 2.636, -14.625], [-2.23, 4.086, -14.58], [-19.768, 5.529, -14.602], [-14.766, 5.535, -14.561], [-2.188, 1.189, -14.554], [-17.303, 1.23, -14.585], [-7.24, 3.995, -14.464], [-9.728, 2.596, -14.468], [-12.29, 1.199, -14.507], [-9.757, 5.433, -14.472], [-4.721, 2.584, -14.48], [-12.31, 4.077, -14.494], [-4.694, 5.478, -14.465], [-7.2, 1.198, -14.428], [-0.531, 1.242, -13.643], [-0.538, 4.125, -13.641], [-3.012, 5.468, -13.584], [-18.166, 2.643, -13.639], [-18.117, 5.505, -13.648], [-15.717, 4.168, -13.594], [-5.538, 1.198, -13.513], [-8.09, 2.622, -13.506], [-2.986, 2.605, -13.557], [-13.168, 5.513, -13.563], [-8.114, 5.384, -13.471], [-10.659, 4.016, -13.488], [-10.624, 1.151, -13.431], [-13.195, 2.581, -13.496], [-5.508, 4.011, -13.404], [-15.494, 1.291, -13.472], [-14.228, 1.808, -12.154], [-16.292, 4.227, -11.818], [-18.364, 2.944, -11.821], [-8.09, 4.753, -11.697], [-0.516, 3.993, -11.794], [-2.771, 2.953, -11.744], [-10.487, 3.742, -11.631], [-10.697, 1.293, -11.523], [-5.132, 3.837, -11.548], [-14.968, 3.171, -11.291], [-8.948, 0.774, -11.127], [-12.014, 5.148, -10.321], [-2.295, 1.265, -10.061], [-0.204, 5.685, -10.066], [-18.207, 1.342, -10.008], [-4.43, 0.031, -10.005], [-6.061, 1.872, -10.127], [-13.916, 0.958, -9.902], [-16.159, 5.711, -9.919], [-8.285, 1.02, -9.379], [-13.939, 2.779, -8.107], [-8.073, 4.418, -8.102], [-2.116, 2.792, -8.076], [-9.843, 2.673, -8.139], [-11.839, 4.165, -8.068], [-18.141, 2.824, -8.038], [-0.1, 4.242, -8.055], [-4.056, 4.314, -8.001], [-16.055, 4.152, -8.032], [-6.033, 2.978, -7.944], [-14.047, 1.419, -6.02], [-10.033, 1.419, -6.02], [-6.02, 1.419, -6.02], [-2.007, 1.419, -6.02], [-18.06, 1.419, -6.02], [-12.04, 0.0, -6.02], [-8.027, 0.0, -6.02], [-4.013, 0.0, -6.02], [0.0, 0.0, -6.02], [-16.053, 0.0, -6.02], [-12.04, 4.257, -4.013], [-8.027, 4.257, -4.013], [-4.013, 4.257, -4.013], [0.0, 4.257, -4.013], [-16.053, 4.257, -4.013], [-10.033, 2.838, -4.013], [-6.02, 2.838, -4.013], [-2.007, 2.838, -4.013], [-18.06, 2.838, -4.013], [-14.047, 2.838, -4.013], [-10.033, 1.419, -2.007], [-6.02, 1.419, -2.007], [-2.007, 1.419, -2.007], [-18.06, 1.419, -2.007], [-14.047, 1.419, -2.007], [-8.027, 0.0, -2.007], [-4.013, 0.0, -2.007], [0.0, 0.0, -2.007], [-16.053, 0.0, -2.007], [-12.04, 0.0, -2.007], [-8.027, 4.257, 0.0], [-4.013, 4.257, 0.0], [0.0, 4.257, 0.0], [-16.053, 4.257, 0.0], [-12.04, 4.257, 0.0], [-6.02, 2.838, 0.0], [-2.007, 2.838, 0.0], [-18.06, 2.838, 0.0], [-14.047, 2.838, 0.0], [-10.033, 2.838, 0.0], [-6.02, 1.419, 2.007], [-2.007, 1.419, 2.007], [-18.06, 1.419, 2.007], [-14.047, 1.419, 2.007], [-10.033, 1.419, 2.007], [-4.013, 0.0, 2.007], [0.0, 0.0, 2.007], [-16.053, 0.0, 2.007], [-12.04, 0.0, 2.007], [-8.027, 0.0, 2.007], [-4.013, 4.257, 4.013], [0.0, 4.257, 4.013], [-16.053, 4.257, 4.013], [-12.04, 4.257, 4.013], [-8.027, 4.257, 4.013], [-2.007, 2.838, 4.013], [-18.06, 2.838, 4.013], [-14.047, 2.838, 4.013], [-10.033, 2.838, 4.013], [-6.02, 2.838, 4.013], [-2.007, 1.419, 6.02], [-18.06, 1.419, 6.02], [-14.047, 1.419, 6.02], [-10.033, 1.419, 6.02], [-6.02, 1.419, 6.02], [0.0, 0.0, 6.02], [-16.053, 0.0, 6.02], [-12.04, 0.0, 6.02], [-8.027, 0.0, 6.02], [-4.013, 0.0, 6.02], [-8.005, 4.212, 8.003], [-10.062, 2.874, 8.002], [-18.07, 2.902, 7.972], [-16.046, 4.282, 8.006], [-14.071, 2.862, 8.013], [-12.093, 4.293, 8.025], [-0.018, 4.265, 8.054], [-3.996, 4.23, 8.075], [-5.987, 2.799, 8.063], [-1.999, 2.755, 8.126], [-10.044, 1.338, 9.911], [-7.994, 5.686, 9.954], [-12.153, 0.13, 9.97], [-18.01, 1.506, 9.937], [-16.07, 0.081, 9.953], [-14.152, 1.606, 10.11], [-19.903, 5.641, 10.089], [-5.999, 1.38, 10.106], [-4.025, 5.518, 10.195], [-1.967, 1.259, 10.175], [-10.111, 2.935, 11.706], [-12.11, 4.266, 11.845], [-8.167, 4.235, 11.901], [-14.252, 3.199, 12.107], [-16.264, 4.605, 12.084], [-17.766, 2.65, 12.097], [-19.611, 4.258, 12.171], [-4.26, 3.932, 12.183], [-6.309, 2.685, 12.203], [-2.286, 2.52, 12.286], [-1.304, 3.998, 12.378], [-11.648, 5.035, 13.391], [-16.956, 0.846, 13.814], [-8.588, 5.598, 13.898], [-9.958, 1.903, 13.893], [-6.325, 0.91, 13.992], [-4.062, 5.502, 14.044], [-14.506, 1.678, 14.01], [-1.753, 0.845, 14.051], [-19.352, 0.077, 14.081], [-12.157, 0.916, 14.069], [-9.372, 2.346, 15.652], [-9.167, 5.158, 15.669], [-19.367, 5.172, 15.84], [-16.844, 0.891, 15.782], [-14.336, 2.299, 15.777], [-6.652, 1.01, 15.834], [-16.861, 3.752, 15.828], [-6.729, 3.787, 15.839], [-4.231, 5.187, 15.87], [-19.376, 2.338, 15.876], [-1.775, 0.992, 15.901], [-1.79, 3.786, 15.912], [-14.328, 5.14, 15.85], [-4.255, 2.364, 15.911], [-11.836, 3.69, 15.856], [-11.854, 0.814, 15.874], [-10.174, 3.732, 16.724], [-7.583, 2.4, 16.758], [-17.699, 2.353, 16.78], [-0.138, 3.741, 16.827], [-15.214, 3.744, 16.761], [-17.671, 5.143, 16.797], [-5.112, 3.764, 16.827], [-10.123, 0.888, 16.75], [-7.567, 5.176, 16.777], [-2.625, 2.4, 16.87], [-15.176, 0.865, 16.79], [-12.697, 5.088, 16.811], [-0.098, 0.96, 16.869], [-12.663, 2.309, 16.806], [-2.582, 5.179, 16.882], [-5.065, 0.98, 16.874], [-8.46, 3.776, 17.682], [-8.464, 0.948, 17.676], [-18.51, 3.751, 17.761], [-16.024, 5.146, 17.733], [-10.97, 2.306, 17.704], [-16.028, 2.31, 17.719], [-10.935, 5.143, 17.708], [-18.512, 0.913, 17.764], [-5.968, 2.377, 17.776], [-0.939, 2.357, 17.816], [-13.526, 3.693, 17.731], [-0.947, 5.19, 17.81], [-5.956, 5.206, 17.771], [-3.449, 3.794, 17.817], [-13.531, 0.872, 17.738], [-3.441, 0.946, 17.824], [-5.962, 5.195, 19.766], [-5.966, 2.362, 19.769], [-3.443, 3.777, 19.809], [-0.957, 5.183, 19.804], [-3.457, 0.939, 19.811], [-0.939, 2.349, 19.807], [-18.508, 3.754, 19.762], [-16.02, 5.16, 19.732], [-18.527, 0.916, 19.764], [-16.023, 2.325, 19.722], [-13.495, 3.726, 19.718], [-10.944, 5.164, 19.701], [-13.519, 0.893, 19.721], [-10.965, 2.327, 19.7], [-8.445, 3.773, 19.701], [-8.471, 0.938, 19.698], [-5.947, 5.188, 21.767], [-5.947, 2.349, 21.765], [-3.448, 3.763, 21.808], [-0.955, 5.178, 21.808], [-3.45, 0.926, 21.812], [-0.955, 2.339, 21.809], [-18.524, 3.755, 21.768], [-16.016, 5.173, 21.729], [-18.526, 0.917, 21.77], [-16.016, 2.334, 21.727], [-13.493, 3.755, 21.708], [-10.973, 5.181, 21.694], [-13.496, 0.918, 21.711], [-10.973, 2.342, 21.692], [-8.454, 3.768, 21.706], [-8.456, 0.931, 21.705], [-6.804, 0.93, 22.696], [-6.802, 3.768, 22.697], [-4.298, 5.182, 22.748], [-1.79, 0.921, 22.763], [-4.296, 2.345, 22.749], [-1.79, 3.758, 22.763], [-19.353, 5.175, 22.738], [-16.85, 0.917, 22.691], [-19.353, 2.336, 22.737], [-16.85, 3.754, 22.691], [-14.339, 5.176, 22.656], [-11.826, 0.923, 22.641], [-14.341, 2.338, 22.656], [-11.824, 3.763, 22.641], [-9.312, 5.186, 22.65], [-9.312, 2.348, 22.65], [-7.662, 2.351, 23.628], [-7.661, 5.189, 23.628], [-5.156, 0.926, 23.688], [-2.639, 2.339, 23.719], [-5.155, 3.764, 23.688], [-2.638, 5.176, 23.714], [-0.122, 0.916, 23.707], [-17.681, 2.335, 23.659], [-0.121, 3.755, 23.706], [-17.68, 5.173, 23.659], [-15.178, 0.918, 23.608], [-12.667, 2.344, 23.589], [-15.176, 3.756, 23.607], [-12.666, 5.18, 23.584], [-10.16, 0.93, 23.593], [-10.158, 3.769, 23.592], [-5.153, 3.761, 25.689], [-5.154, 0.914, 25.682], [-2.643, 2.319, 25.717], [-0.113, 3.738, 25.705], [-2.628, 5.156, 25.706], [-0.118, 0.904, 25.714], [-17.693, 2.329, 25.658], [-15.167, 3.759, 25.6], [-17.676, 5.168, 25.661], [-15.183, 0.925, 25.598], [-12.649, 2.357, 25.575], [-10.151, 3.782, 25.586], [-12.662, 5.195, 25.572], [-10.166, 0.952, 25.586], [-7.653, 2.368, 25.619], [-7.661, 5.208, 25.62]]}}, {"contact_face": "(0001)", "contact_strains_percent": [3.0, -5.6], "area_angstrom2": 113.9, "formula": "Co51Ge140O106Pt34", "electron_barrier_eV": 0.38, "hole_barrier_eV": 0.28, "interface_energy_J_per_m2": -1.36, "k_mesh": [4, 2, 1], "largest_force_eV_per_angstrom": 0.056, "relaxation_settled": true, "thickest_mixed_layer_angstrom": 0.8, "contact_atoms": 191, "contact_atoms_over_3.6_angstrom_from_the_semiconductors": 120, "structure_from_the_learned_potential": {"lattice_angstrom": [[-8.027, 5.676, 0.0], [-4.013, -11.351, 0.0], [1.2, -3.665, 43.827]], "species": ["O", "O", "O", "O", "O", "O", "O", "O", "O", "O", "O", "O", "O", "O", "O", "O", "O", "Co", "Co", "Co", "Co", "Co", "Co", "Co", "Co", "Co", "Co", "Co", "Co", "Co", "Co", "Co", "Co", "Co", "O", "O", "O", "O", "O", "O", "O", "O", "O", "O", "O", "O", "O", "O", "O", "O", "O", "Ge", "Ge", "Ge", "Ge", "Ge", "Ge", "Ge", "Ge", "Ge", "Ge", "O", "O", "Ge", "Ge", "Ge", "Ge", "Ge", "Ge", "Ge", "Ge", "Ge", "Ge", "Ge", "Ge", "Ge", "Ge", "Ge", "Ge", "Ge", "Ge", "Ge", "Ge", "Ge", "Ge", "Ge", "Ge", "Ge", "Ge", "Ge", "Ge", "Ge", "Ge", "Ge", "Ge", "Ge", "Ge", "Ge", "Ge", "Ge", "Ge", "Ge", "Ge", "Ge", "Ge", "Ge", "Ge", "Ge", "Ge", "Ge", "Ge", "Ge", "Ge", "Ge", "Ge", "Ge", "Ge", "Ge", "Ge", "Ge", "Ge", "Ge", "Ge", "Ge", "Ge", "Ge", "Ge", "Ge", "Ge", "Ge", "Ge", "Ge", "Ge", "Ge", "Ge", "Ge", "Ge", "Ge", "Ge", "Ge", "Ge", "Ge", "Ge", "Ge", "Ge", "Ge", "Ge", "Ge", "Ge", "Ge", "Ge", "Ge", "Ge", "Ge", "Ge", "Ge", "Ge", "Ge", "Ge", "Ge", "Ge", "Ge", "Ge", "Ge", "Ge", "Ge", "Ge", "Ge", "Ge", "Ge", "Ge", "Ge", "Ge", "Ge", "Ge", "Ge", "Ge", "Ge", "Ge", "Ge", "Ge", "Ge", "Ge", "O", "O", "Ge", "Ge", "Ge", "Ge", "Ge", "Ge", "Ge", "Ge", "Ge", "Ge", "O", "O", "O", "O", "O", "O", "O", "O", "O", "O", "O", "O", "O", "O", "O", "O", "O", "Co", "Co", "Co", "Co", "Co", "Co", "Co", "Co", "Co", "Co", "Co", "Co", "Co", "Co", "Co", "Co", "Co", "O", "O", "O", "O", "O", "O", "O", "O", "O", "O", "O", "O", "O", "O", "O", "O", "O", "Pt", "Pt", "Pt", "Pt", "Pt", "Pt", "Pt", "Pt", "Pt", "Pt", "Pt", "Pt", "Pt", "Pt", "Pt", "Pt", "Pt", "O", "O", "O", "O", "O", "O", "O", "O", "O", "O", "O", "O", "O", "O", "O", "O", "O", "Co", "Co", "Co", "Co", "Co", "Co", "Co", "Co", "Co", "Co", "Co", "Co", "Co", "Co", "Co", "Co", "Co", "O", "O", "O", "O", "O", "O", "O", "O", "O", "O", "O", "O", "O", "O", "O", "O", "O", "Pt", "Pt", "Pt", "Pt", "Pt", "Pt", "Pt", "Pt", "Pt", "Pt", "Pt", "Pt", "Pt", "Pt", "Pt", "Pt", "Pt"], "cartesian_positions_angstrom": [[-11.535, -4.242, -17.955], [-8.96, -5.254, -17.946], [-9.182, -2.572, -17.942], [-1.862, -0.238, -17.935], [-7.282, 4.422, -17.94], [-9.422, 0.091, -17.913], [-6.338, -6.238, -17.909], [-8.718, -7.946, -17.92], [-3.755, -7.212, -17.916], [-6.107, -8.907, -17.919], [-1.641, -2.925, -17.901], [-7.049, 1.721, -17.9], [-6.569, -3.574, -17.887], [-6.791, -0.917, -17.882], [-4.47, 0.761, -17.881], [-4.005, -4.552, -17.865], [-4.22, -1.888, -17.853], [-8.202, -3.806, -16.98], [-5.087, -10.141, -16.978], [-10.543, -5.512, -16.971], [-10.824, -2.79, -16.967], [-7.993, -6.534, -16.954], [-0.889, -1.509, -16.951], [-8.65, 1.527, -16.935], [-2.985, -5.818, -16.933], [-8.458, -1.186, -16.932], [-5.607, -4.829, -16.918], [-3.434, -0.47, -16.916], [-3.69, 2.219, -16.923], [-6.331, 3.194, -16.926], [-6.056, 0.501, -16.904], [-5.382, -7.507, -16.91], [-3.233, -3.111, -16.878], [-5.864, -2.154, -16.868], [-7.282, -5.105, -15.986], [-9.595, -6.734, -15.984], [-6.988, -7.733, -15.976], [-9.842, -4.018, -15.979], [-4.379, -8.745, -15.972], [-10.062, -1.396, -15.961], [-0.112, -0.098, -15.964], [-7.931, 2.95, -15.953], [-2.634, 1.029, -15.948], [-7.491, -2.422, -15.934], [-2.462, -1.691, -15.927], [-7.711, 0.21, -15.918], [-2.22, -4.346, -15.906], [-4.581, -6.082, -15.87], [-5.388, 1.966, -15.851], [-4.93, -3.398, -15.805], [-4.992, -0.703, -15.807], [-7.572, -4.85, -14.195], [-9.757, -3.854, -14.14], [-0.297, -0.248, -14.131], [-2.368, 1.019, -14.08], [-7.869, 0.324, -14.051], [-2.106, -4.536, -14.042], [-4.173, -5.813, -14.033], [-5.86, 1.676, -14.024], [-5.46, -3.79, -13.983], [-4.422, -0.244, -13.973], [-10.918, -5.04, -13.549], [-7.558, -6.457, -13.487], [-7.912, -1.268, -12.127], [-2.118, -2.95, -12.12], [-6.072, -8.75, -12.115], [-8.133, 4.066, -12.106], [-9.967, -2.574, -12.09], [-4.151, -7.236, -12.072], [-5.976, 2.98, -12.005], [-7.895, -7.161, -11.889], [-5.967, -2.723, -11.868], [-3.999, -1.407, -11.871], [-10.041, -4.217, -10.182], [-8.01, 5.612, -10.145], [-2.05, -4.305, -10.075], [-4.056, -5.747, -10.072], [-8.002, 0.043, -10.059], [-6.002, 1.471, -10.049], [-1.951, 1.38, -10.015], [-8.026, -5.62, -10.004], [-6.014, -4.266, -9.985], [-3.986, 0.06, -9.942], [-10.032, -2.873, -8.08], [-2.005, -2.857, -8.057], [-8.022, 4.272, -8.061], [-8.035, -1.408, -8.052], [-6.006, -8.512, -8.031], [-6.022, 2.851, -8.02], [-8.026, -7.084, -8.028], [-4.002, -7.108, -8.025], [-6.022, -2.825, -8.005], [-4.008, -1.428, -8.002], [-6.02, -4.257, -6.02], [-6.02, 1.419, -6.02], [-2.007, -4.257, -6.02], [-2.007, 1.419, -6.02], [-10.033, -4.257, -6.02], [-4.013, 0.0, -6.02], [-8.027, -5.676, -6.02], [0.0, 0.0, -6.02], [-4.013, -5.676, -6.02], [-8.027, 0.0, -6.02], [-4.013, -1.419, -4.013], [-8.027, -7.095, -4.013], [-8.027, 4.257, -4.013], [-4.013, -7.095, -4.013], [-8.027, -1.419, -4.013], [-6.02, -8.514, -4.013], [-6.02, -2.838, -4.013], [-10.033, -2.838, -4.013], [-2.007, -2.838, -4.013], [-6.02, 2.838, -4.013], [-2.007, 1.419, -2.007], [-6.02, -4.257, -2.007], [-10.033, -4.257, -2.007], [-2.007, -4.257, -2.007], [-6.02, 1.419, -2.007], [-4.013, -5.676, -2.007], [-4.013, 0.0, -2.007], [-8.027, 0.0, -2.007], [0.0, 0.0, -2.007], [-8.027, -5.676, -2.007], [-4.013, -7.095, 0.0], [-4.013, -1.419, 0.0], [-8.027, -1.419, 0.0], [-8.027, 4.257, 0.0], [-8.027, -7.095, 0.0], [-2.007, -2.838, 0.0], [-6.02, -8.514, 0.0], [-6.02, 2.838, 0.0], [-10.033, -2.838, 0.0], [-6.02, -2.838, 0.0], [-2.007, -4.257, 2.007], [-2.007, 1.419, 2.007], [-6.02, 1.419, 2.007], [-10.033, -4.257, 2.007], [-6.02, -4.257, 2.007], [0.0, 0.0, 2.007], [-4.013, -5.676, 2.007], [-8.027, -5.676, 2.007], [-8.027, 0.0, 2.007], [-4.013, 0.0, 2.007], [-8.027, 4.257, 4.013], [-4.013, -7.095, 4.013], [-8.027, -7.095, 4.013], [-8.027, -1.419, 4.013], [-4.013, -1.419, 4.013], [-10.033, -2.838, 4.013], [-2.007, -2.838, 4.013], [-6.02, -2.838, 4.013], [-6.02, 2.838, 4.013], [-6.02, -8.514, 4.013], [-10.033, -4.257, 6.02], [-2.007, -4.257, 6.02], [-6.02, -4.257, 6.02], [-6.02, 1.419, 6.02], [-2.007, 1.419, 6.02], [-8.027, 0.0, 6.02], [0.0, 0.0, 6.02], [-4.013, 0.0, 6.02], [-8.027, -5.676, 6.02], [-4.013, -5.676, 6.02], [-7.993, -1.557, 7.884], [-10.084, -2.781, 7.973], [-8.032, -7.13, 7.998], [-6.036, 2.874, 8.0], [-1.991, -2.793, 8.033], [-4.072, -7.07, 8.062], [-5.968, -2.904, 8.057], [-4.011, -1.389, 8.099], [-8.007, 4.338, 8.103], [-6.04, -8.577, 8.116], [-7.966, -0.112, 9.772], [-1.948, -4.443, 9.865], [-6.086, 1.331, 9.886], [-8.175, -5.562, 9.873], [-6.062, -4.391, 10.042], [-9.973, -3.966, 10.078], [-11.899, -5.459, 10.078], [-4.031, -5.694, 10.117], [-4.075, -0.033, 10.194], [-2.016, 1.353, 10.194], [-8.638, -6.244, 11.458], [-1.519, -3.831, 11.489], [-7.697, -1.104, 11.988], [-6.534, 2.435, 12.007], [-6.248, -3.028, 12.038], [-4.218, -1.685, 12.065], [-7.751, 4.517, 12.067], [-9.734, -2.425, 12.104], [-3.95, -7.128, 12.128], [-6.036, -8.459, 12.12], [-8.396, -7.827, 12.196], [-1.874, -2.248, 12.201], [-7.04, -0.629, 13.825], [-7.082, 2.075, 13.825], [-6.643, -3.298, 13.885], [-7.415, 4.771, 13.92], [-4.328, -1.541, 13.944], [-9.402, -2.358, 13.974], [-4.532, 1.086, 13.958], [-3.892, -6.91, 13.987], [-6.179, -8.65, 13.988], [-9.552, 0.368, 13.98], [-4.086, -4.259, 13.99], [-8.736, -7.571, 13.989], [-3.62, -9.608, 14.002], [-1.77, -2.602, 13.991], [-6.43, -5.95, 14.002], [-1.955, 0.053, 13.998], [-9.042, -4.942, 13.999], [-6.158, 0.823, 14.889], [-8.785, 1.789, 14.914], [-5.974, -1.831, 14.929], [-10.642, -5.166, 14.947], [-5.687, -4.521, 14.953], [-8.332, -3.546, 14.953], [-8.592, -0.858, 14.944], [-6.4, 3.502, 14.942], [-3.104, -5.489, 14.964], [-3.566, -0.145, 14.96], [-8.036, -6.148, 14.973], [-5.209, -9.886, 14.986], [-3.378, -2.844, 14.981], [-3.813, 2.475, 14.99], [-5.49, -7.171, 15.007], [-0.998, -1.172, 14.992], [-2.924, -8.212, 15.016], [-7.804, 0.56, 15.879], [-5.442, 2.243, 15.906], [-7.996, 3.231, 15.903], [-7.555, -2.091, 15.911], [-5.237, -0.414, 15.908], [-4.98, -3.048, 15.93], [-2.354, -4.074, 15.931], [-9.686, -6.442, 15.936], [-7.317, -4.735, 15.945], [-9.922, -3.764, 15.956], [-4.244, -11.122, 15.956], [-4.738, -5.747, 15.966], [-10.165, -1.086, 15.964], [-2.839, 1.246, 15.961], [-2.598, -1.407, 15.959], [-7.077, -7.428, 15.968], [-4.504, -8.436, 15.987], [-8.023, 3.246, 17.919], [-5.445, 2.246, 17.923], [-2.853, 1.251, 17.956], [-4.267, -11.106, 17.954], [-7.819, 0.572, 17.908], [-5.23, -0.418, 17.923], [-2.607, -1.413, 17.951], [-10.166, -1.085, 17.958], [-7.563, -2.091, 17.926], [-4.97, -3.077, 17.942], [-2.369, -4.084, 17.943], [-9.926, -3.761, 17.959], [-7.334, -4.754, 17.947], [-4.74, -5.753, 17.964], [-9.696, -6.435, 17.936], [-7.084, -7.426, 17.958], [-4.495, -8.431, 17.976], [-8.05, 3.26, 19.928], [-5.447, 2.253, 19.924], [-2.849, 1.258, 19.953], [-4.271, -11.091, 19.955], [-7.817, 0.58, 19.922], [-5.215, -0.42, 19.932], [-2.618, -1.413, 19.952], [-10.175, -1.085, 19.964], [-7.578, -2.091, 19.94], [-4.973, -3.09, 19.949], [-2.383, -4.088, 19.947], [-9.936, -3.752, 19.957], [-7.334, -4.758, 19.951], [-4.735, -5.756, 19.968], [-9.698, -6.423, 19.94], [-7.094, -7.423, 19.957], [-4.5, -8.421, 19.976], [-7.298, 4.682, 20.918], [-8.715, -7.672, 20.914], [-6.116, -8.67, 20.94], [-3.519, -9.672, 20.943], [-7.064, 2.009, 20.902], [-4.467, 1.009, 20.914], [-1.869, 0.011, 20.933], [-9.422, 0.343, 20.928], [-6.828, -0.661, 20.914], [-4.23, -1.66, 20.928], [-1.632, -2.661, 20.924], [-9.186, -2.329, 20.936], [-6.589, -3.33, 20.93], [-3.99, -4.329, 20.942], [-8.949, -5.001, 20.926], [-6.35, -5.999, 20.938], [-3.753, -6.999, 20.954], [-10.56, -5.249, 21.906], [-7.968, -6.249, 21.898], [-5.371, -7.243, 21.928], [-10.794, -2.571, 21.931], [-6.317, 3.432, 21.881], [-3.724, 2.434, 21.895], [-5.134, -9.916, 21.917], [-8.668, 1.771, 21.892], [-6.082, 0.766, 21.885], [-3.485, -0.231, 21.904], [-0.882, -1.236, 21.904], [-8.434, -0.9, 21.909], [-5.846, -1.899, 21.906], [-3.242, -2.898, 21.916], [-8.2, -3.576, 21.908], [-5.604, -4.57, 21.922], [-3.0, -5.568, 21.932], [-8.685, 1.77, 23.897], [-6.081, 0.761, 23.889], [-3.489, -0.241, 23.906], [-0.894, -1.229, 23.902], [-8.453, -0.907, 23.913], [-5.857, -1.917, 23.914], [-3.262, -2.903, 23.929], [-10.816, -2.56, 23.94], [-8.215, -3.577, 23.913], [-5.596, -4.576, 23.93], [-3.004, -5.565, 23.945], [-10.564, -5.231, 23.908], [-7.968, -6.245, 23.894], [-5.371, -7.24, 23.926], [-6.329, 3.438, 23.881], [-3.74, 2.43, 23.892], [-5.135, -9.909, 23.919]]}, "structure_relaxed_in_r2scan": {"lattice_angstrom": [[-8.027, 5.676, 0.0], [-4.013, -11.351, 0.0], [1.189, -3.625, 43.854]], "species": ["O", "O", "O", "O", "O", "O", "O", "O", "O", "O", "O", "O", "O", "O", "O", "O", "O", "Co", "Co", "Co", "Co", "Co", "Co", "Co", "Co", "Co", "Co", "Co", "Co", "Co", "Co", "Co", "Co", "Co", "O", "O", "O", "O", "O", "O", "O", "O", "O", "O", "O", "O", "O", "O", "O", "O", "O", "Ge", "Ge", "Ge", "Ge", "Ge", "Ge", "Ge", "Ge", "Ge", "Ge", "O", "O", "Ge", "Ge", "Ge", "Ge", "Ge", "Ge", "Ge", "Ge", "Ge", "Ge", "Ge", "Ge", "Ge", "Ge", "Ge", "Ge", "Ge", "Ge", "Ge", "Ge", "Ge", "Ge", "Ge", "Ge", "Ge", "Ge", "Ge", "Ge", "Ge", "Ge", "Ge", "Ge", "Ge", "Ge", "Ge", "Ge", "Ge", "Ge", "Ge", "Ge", "Ge", "Ge", "Ge", "Ge", "Ge", "Ge", "Ge", "Ge", "Ge", "Ge", "Ge", "Ge", "Ge", "Ge", "Ge", "Ge", "Ge", "Ge", "Ge", "Ge", "Ge", "Ge", "Ge", "Ge", "Ge", "Ge", "Ge", "Ge", "Ge", "Ge", "Ge", "Ge", "Ge", "Ge", "Ge", "Ge", "Ge", "Ge", "Ge", "Ge", "Ge", "Ge", "Ge", "Ge", "Ge", "Ge", "Ge", "Ge", "Ge", "Ge", "Ge", "Ge", "Ge", "Ge", "Ge", "Ge", "Ge", "Ge", "Ge", "Ge", "Ge", "Ge", "Ge", "Ge", "Ge", "Ge", "Ge", "Ge", "Ge", "Ge", "Ge", "Ge", "Ge", "Ge", "Ge", "Ge", "Ge", "Ge", "Ge", "Ge", "O", "O", "Ge", "Ge", "Ge", "Ge", "Ge", "Ge", "Ge", "Ge", "Ge", "Ge", "O", "O", "O", "O", "O", "O", "O", "O", "O", "O", "O", "O", "O", "O", "O", "O", "O", "Co", "Co", "Co", "Co", "Co", "Co", "Co", "Co", "Co", "Co", "Co", "Co", "Co", "Co", "Co", "Co", "Co", "O", "O", "O", "O", "O", "O", "O", "O", "O", "O", "O", "O", "O", "O", "O", "O", "O", "Pt", "Pt", "Pt", "Pt", "Pt", "Pt", "Pt", "Pt", "Pt", "Pt", "Pt", "Pt", "Pt", "Pt", "Pt", "Pt", "Pt", "O", "O", "O", "O", "O", "O", "O", "O", "O", "O", "O", "O", "O", "O", "O", "O", "O", "Co", "Co", "Co", "Co", "Co", "Co", "Co", "Co", "Co", "Co", "Co", "Co", "Co", "Co", "Co", "Co", "Co", "O", "O", "O", "O", "O", "O", "O", "O", "O", "O", "O", "O", "O", "O", "O", "O", "O", "Pt", "Pt", "Pt", "Pt", "Pt", "Pt", "Pt", "Pt", "Pt", "Pt", "Pt", "Pt", "Pt", "Pt", "Pt", "Pt", "Pt"], "cartesian_positions_angstrom": [[-11.536, -4.27, -17.936], [-8.96, -5.278, -17.937], [-9.186, -2.596, -17.959], [-1.849, -0.248, -17.939], [-7.262, 4.406, -17.928], [-9.436, 0.081, -17.93], [-6.347, -6.277, -17.914], [-8.71, -7.966, -17.906], [-3.756, -7.239, -17.914], [-6.104, -8.931, -17.911], [-1.612, -2.937, -17.934], [-7.062, 1.726, -17.916], [-6.578, -3.616, -17.95], [-6.812, -0.917, -17.94], [-4.473, 0.756, -17.912], [-3.99, -4.593, -17.915], [-4.203, -1.915, -17.938], [-8.195, -3.824, -16.997], [-5.093, -10.16, -16.953], [-10.537, -5.533, -16.946], [-10.823, -2.811, -16.955], [-7.988, -6.55, -16.93], [-0.885, -1.525, -16.955], [-8.655, 1.517, -16.944], [-2.989, -5.84, -16.931], [-8.462, -1.196, -16.961], [-5.596, -4.845, -16.955], [-3.452, -0.498, -16.965], [-3.693, 2.194, -16.911], [-6.327, 3.172, -16.905], [-6.069, 0.487, -16.94], [-5.386, -7.526, -16.892], [-3.23, -3.138, -16.942], [-5.855, -2.171, -16.965], [-7.244, -5.096, -15.978], [-9.589, -6.756, -15.96], [-6.994, -7.762, -15.951], [-9.825, -4.028, -15.951], [-4.378, -8.76, -15.953], [-10.05, -1.412, -15.968], [-0.11, -0.12, -15.933], [-7.942, 2.931, -15.954], [-2.664, 0.974, -15.928], [-7.47, -2.422, -16.001], [-2.481, -1.724, -15.98], [-7.715, 0.192, -15.925], [-2.227, -4.356, -15.915], [-4.583, -6.067, -15.843], [-5.377, 1.909, -15.83], [-4.883, -3.41, -15.974], [-5.051, -0.745, -15.969], [-7.396, -4.624, -14.195], [-9.693, -3.894, -14.106], [-0.27, -0.23, -14.085], [-2.494, 0.774, -14.058], [-7.861, 0.362, -14.041], [-2.124, -4.556, -14.029], [-4.292, -5.618, -14.011], [-5.7, 1.427, -14.006], [-5.344, -3.378, -13.994], [-4.493, -0.729, -13.969], [-10.812, -5.141, -13.557], [-7.273, -6.186, -13.362], [-7.901, -1.29, -12.092], [-2.159, -2.936, -12.063], [-6.135, -8.793, -12.165], [-8.113, 4.011, -12.104], [-10.028, -2.524, -12.114], [-4.23, -7.199, -12.127], [-5.914, 2.952, -12.1], [-7.863, -7.096, -11.948], [-5.971, -2.773, -11.678], [-4.027, -1.386, -11.639], [-10.052, -4.208, -10.203], [-8.009, 5.617, -10.161], [-2.06, -4.333, -10.06], [-4.076, -5.763, -10.064], [-7.991, 0.068, -10.059], [-5.982, 1.499, -10.058], [-1.947, 1.398, -10.012], [-8.053, -5.65, -9.989], [-6.039, -4.321, -9.866], [-3.976, 0.114, -9.811], [-10.028, -2.87, -8.089], [-2.011, -2.859, -8.057], [-8.03, 4.276, -8.07], [-8.031, -1.402, -8.058], [-5.999, -8.498, -8.026], [-6.036, 2.856, -8.017], [-8.044, -7.102, -8.014], [-3.996, -7.114, -8.02], [-6.029, -2.816, -7.965], [-4.011, -1.443, -7.955], [-6.02, -4.257, -6.02], [-6.02, 1.419, -6.02], [-2.007, -4.257, -6.02], [-2.007, 1.419, -6.02], [-10.033, -4.257, -6.02], [-4.013, 0.0, -6.02], [-8.027, -5.676, -6.02], [0.0, 0.0, -6.02], [-4.013, -5.676, -6.02], [-8.027, 0.0, -6.02], [-4.013, -1.419, -4.013], [-8.027, -7.095, -4.013], [-8.027, 4.257, -4.013], [-4.013, -7.095, -4.013], [-8.027, -1.419, -4.013], [-6.02, -8.514, -4.013], [-6.02, -2.838, -4.013], [-10.033, -2.838, -4.013], [-2.007, -2.838, -4.013], [-6.02, 2.838, -4.013], [-2.007, 1.419, -2.007], [-6.02, -4.257, -2.007], [-10.033, -4.257, -2.007], [-2.007, -4.257, -2.007], [-6.02, 1.419, -2.007], [-4.013, -5.676, -2.007], [-4.013, 0.0, -2.007], [-8.027, 0.0, -2.007], [0.0, 0.0, -2.007], [-8.027, -5.676, -2.007], [-4.013, -7.095, 0.0], [-4.013, -1.419, 0.0], [-8.027, -1.419, 0.0], [-8.027, 4.257, 0.0], [-8.027, -7.095, 0.0], [-2.007, -2.838, 0.0], [-6.02, -8.514, 0.0], [-6.02, 2.838, 0.0], [-10.033, -2.838, 0.0], [-6.02, -2.838, 0.0], [-2.007, -4.257, 2.007], [-2.007, 1.419, 2.007], [-6.02, 1.419, 2.007], [-10.033, -4.257, 2.007], [-6.02, -4.257, 2.007], [0.0, 0.0, 2.007], [-4.013, -5.676, 2.007], [-8.027, -5.676, 2.007], [-8.027, 0.0, 2.007], [-4.013, 0.0, 2.007], [-8.027, 4.257, 4.013], [-4.013, -7.095, 4.013], [-8.027, -7.095, 4.013], [-8.027, -1.419, 4.013], [-4.013, -1.419, 4.013], [-10.033, -2.838, 4.013], [-2.007, -2.838, 4.013], [-6.02, -2.838, 4.013], [-6.02, 2.838, 4.013], [-6.02, -8.514, 4.013], [-10.033, -4.257, 6.02], [-2.007, -4.257, 6.02], [-6.02, -4.257, 6.02], [-6.02, 1.419, 6.02], [-2.007, 1.419, 6.02], [-8.027, 0.0, 6.02], [0.0, 0.0, 6.02], [-4.013, 0.0, 6.02], [-8.027, -5.676, 6.02], [-4.013, -5.676, 6.02], [-8.013, -1.624, 7.791], [-10.103, -2.802, 7.99], [-8.003, -7.098, 8.003], [-6.016, 2.944, 7.913], [-1.992, -2.773, 8.029], [-4.078, -7.067, 8.069], [-5.987, -2.931, 8.07], [-4.029, -1.408, 8.086], [-7.998, 4.359, 8.107], [-6.025, -8.58, 8.122], [-7.966, -0.142, 9.598], [-1.933, -4.461, 9.799], [-6.099, 1.348, 9.688], [-8.206, -5.596, 9.926], [-6.115, -4.356, 10.131], [-9.932, -3.916, 10.147], [-11.855, -5.476, 10.142], [-4.048, -5.647, 10.123], [-4.103, -0.015, 10.149], [-1.999, 1.314, 10.2], [-8.834, -6.469, 11.357], [-1.542, -3.889, 11.454], [-7.576, -0.589, 12.009], [-6.62, 2.062, 12.008], [-6.375, -2.794, 12.027], [-4.206, -1.7, 12.055], [-7.672, 4.33, 12.046], [-9.578, -2.139, 12.064], [-3.932, -7.174, 12.098], [-6.079, -8.431, 12.095], [-8.515, -8.008, 12.179], [-1.857, -2.304, 12.182], [-6.948, -0.609, 14.004], [-7.107, 2.061, 13.968], [-6.636, -3.263, 13.861], [-7.408, 4.735, 13.884], [-4.301, -1.544, 13.95], [-9.354, -2.323, 13.943], [-4.539, 1.066, 14.015], [-3.883, -6.911, 13.958], [-6.182, -8.663, 13.961], [-9.512, 0.374, 14.023], [-4.063, -4.265, 13.989], [-8.759, -7.594, 13.975], [-3.611, -9.615, 13.982], [-1.751, -2.629, 13.996], [-6.419, -5.951, 13.978], [-1.95, 0.048, 14.001], [-9.025, -4.937, 13.975], [-6.147, 0.821, 14.984], [-8.769, 1.789, 14.971], [-5.942, -1.84, 14.972], [-10.628, -5.169, 14.924], [-5.674, -4.52, 14.93], [-8.315, -3.542, 14.936], [-8.554, -0.853, 14.993], [-6.397, 3.497, 14.968], [-3.091, -5.495, 14.968], [-3.548, -0.153, 14.985], [-8.028, -6.151, 14.949], [-5.196, -9.887, 14.973], [-3.357, -2.859, 14.99], [-3.807, 2.474, 15.0], [-5.48, -7.171, 14.984], [-0.985, -1.175, 14.986], [-2.903, -8.214, 14.983], [-7.8, 0.566, 15.961], [-5.418, 2.268, 15.962], [-7.996, 3.246, 15.944], [-7.534, -2.109, 15.942], [-5.197, -0.431, 15.966], [-4.95, -3.079, 15.948], [-2.361, -4.086, 15.963], [-9.665, -6.425, 15.935], [-7.31, -4.736, 15.93], [-9.912, -3.763, 15.94], [-4.23, -11.122, 15.949], [-4.74, -5.753, 15.954], [-10.161, -1.1, 15.963], [-2.821, 1.251, 15.975], [-2.572, -1.419, 15.973], [-7.063, -7.425, 15.956], [-4.485, -8.433, 15.965], [-8.012, 3.256, 17.947], [-5.429, 2.261, 17.957], [-2.843, 1.256, 17.965], [-4.259, -11.104, 17.95], [-7.813, 0.58, 17.956], [-5.209, -0.417, 17.96], [-2.587, -1.411, 17.964], [-10.16, -1.085, 17.955], [-7.547, -2.087, 17.944], [-4.953, -3.08, 17.95], [-2.368, -4.085, 17.958], [-9.92, -3.756, 17.943], [-7.331, -4.748, 17.935], [-4.742, -5.754, 17.949], [-9.684, -6.423, 17.938], [-7.075, -7.421, 17.951], [-4.484, -8.43, 17.958], [-8.042, 3.264, 19.953], [-5.444, 2.258, 19.955], [-2.848, 1.258, 19.965], [-4.268, -11.092, 19.957], [-7.808, 0.591, 19.956], [-5.209, -0.41, 19.962], [-2.613, -1.408, 19.966], [-10.168, -1.077, 19.958], [-7.572, -2.077, 19.95], [-4.971, -3.078, 19.954], [-2.376, -4.079, 19.958], [-9.934, -3.746, 19.948], [-7.336, -4.748, 19.941], [-4.735, -5.75, 19.952], [-9.697, -6.419, 19.945], [-7.097, -7.422, 19.952], [-4.5, -8.422, 19.96], [-7.295, 4.692, 20.939], [-8.713, -7.661, 20.933], [-6.116, -8.663, 20.942], [-3.52, -9.665, 20.943], [-7.06, 2.02, 20.938], [-4.463, 1.018, 20.946], [-1.866, 0.018, 20.95], [-9.42, 0.351, 20.94], [-6.824, -0.652, 20.941], [-4.227, -1.652, 20.948], [-1.629, -2.652, 20.945], [-9.186, -2.32, 20.938], [-6.589, -3.321, 20.935], [-3.991, -4.322, 20.94], [-8.95, -4.991, 20.931], [-6.353, -5.991, 20.93], [-3.754, -6.993, 20.94], [-10.56, -5.233, 21.927], [-7.966, -6.232, 21.91], [-5.371, -7.231, 21.919], [-10.8, -2.561, 21.929], [-6.314, 3.449, 21.92], [-3.718, 2.449, 21.923], [-5.132, -9.904, 21.933], [-8.672, 1.78, 21.922], [-6.079, 0.778, 21.927], [-3.48, -0.223, 21.938], [-0.88, -1.226, 21.935], [-8.439, -0.893, 21.924], [-5.845, -1.895, 21.93], [-3.244, -2.896, 21.933], [-8.203, -3.565, 21.92], [-5.606, -4.564, 21.918], [-3.007, -5.564, 21.924], [-8.683, 1.788, 23.924], [-6.071, 0.782, 23.93], [-3.485, -0.226, 23.944], [-0.893, -1.216, 23.939], [-8.443, -0.887, 23.924], [-5.864, -1.895, 23.935], [-3.27, -2.888, 23.939], [-10.821, -2.552, 23.934], [-8.229, -3.559, 23.925], [-5.609, -4.557, 23.92], [-3.002, -5.553, 23.923], [-10.567, -5.216, 23.935], [-7.973, -6.228, 23.909], [-5.382, -7.234, 23.914], [-6.333, 3.456, 23.924], [-3.743, 2.446, 23.924], [-5.142, -9.902, 23.94]]}}], "notes_on_the_results": {"notes": ["in 1 of its 2 cells the two crystals have mixed, so the interface isn't abrupt: the barrier there is that of the mixed layer found, and not of the contact's own crystal and face, and the interface energy includes the heat of that reaction, as far as this thin cell and short search let it go", "the search could add or remove atoms at the chemical potentials given, as if from a reservoir, and the interface energy includes what that gained; had the two crystals been their only source, with pure elements left over, the same cells would give 0.75 J/m², or less if those elements reacted in turn"]}, "run_times": ["structure search with the learned potential PET-MAD, 3 runs (188 to 331 atoms): 836 to 1,622 s each on 16 vCPUs (AMD EPYC).", "r²SCAN relaxation in our DFT code, 2 runs (317 to 331 atoms): 390 to 1,475 s each on 60 vCPUs (AMD EPYC, Intel Xeon).", "r²SCAN single point in our DFT code (317 atoms): 1,638 s on 60 vCPUs (AMD EPYC).", "r²SCAN single point in our DFT code (331 atoms): 448 s on 60 vCPUs (AMD EPYC)."]}